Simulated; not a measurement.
{"formula": "HgI2", "space_group": "P4_2/nmc", "property": "electric field gradients and quadrupole couplings", "method": {"name": "r²SCAN+rVV10", "program": "dft", "known_error": "These runs use's own PAW data, which differ from the ground state's."}, "notes": ["The gradients are for atoms at rest. Vzz is the tensor's principal value of largest size. A coupling is the size of eQVzz/h, for the isotope's tabulated quadrupole moment Q (Stone, IAEA, INDC(NDS)-0833, 2021).", "Spin–orbit coupling is left out, which can move the gradients at and beside Hg and I. In our tests it moved some heavy elements' by next to nothing, and Bi's in Bi₂Se₃ by over half.", "We haven't compared a gradient at Hg with measurement, so the known error doesn't cover it.", "The remaining notes are on the crystal's structure and ground state.", "The gap of a halide in r²SCAN+rVV10 is typically 25 to 35% too narrow, by our tests.", "With spin–orbit coupling a gap in r²SCAN+rVV10 is usually too narrow, so it needn't be nearer the real one than the gap without."], "structure": {"origin_choice": 2, "cell": {"a": 4.4, "c": 12.466}, "sites": [["Hg", "2a", 0.75, 0.25, 0.75], ["I", "4d", 0.25, 0.25, 0.1085]], "relaxed_in": "r²SCAN+rVV10", "starting_structure": "a measured one from the Crystallography Open Database"}, "values": {"sites": {"Hg": {"Vzz_1e21_V_per_m2": -3.22, "asymmetry": 0.0, "Vzz_axis": "along c", "isotope": "201Hg", "quadrupole_coupling_size_MHz": 30.2, "highest_NQR_line_MHz": 15.1}, "I": {"Vzz_1e21_V_per_m2": -50.8, "asymmetry": 0.44, "isotope": "127I", "quadrupole_coupling_size_MHz": 845, "highest_NQR_line_MHz": 245}}}, "ground_state": {"method": "r²SCAN+rVV10", "program": "dft", "energy_above_hull_meV_per_atom": 0, "magnetic_order": "none"}, "run_times": {"this_property": ["r²SCAN+rVV10 single point with electric field gradients (6 atoms, 144 k-points): 15 s on 4 vCPUs (Intel Xeon)."]}}